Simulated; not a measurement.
{"formula": "CaTeO4", "space_group": "Pbcn", "property": "spin–orbit splittings at the band edges", "method": {"name": "r²SCAN with spin–orbit coupling", "program": "dft", "known_error": "In our tests on 11 semiconductors with no atom heavier than tellurium, r²SCAN's split-off energies were typically 5% under the measured ones (in Carrier and Wei, arXiv:cond-mat/0403409), while its gaps are usually too narrow, and its spin splittings have had only one test against measurement (Sakano et al., arXiv:1205.3005)."}, "notes": ["The bands, and so the gap, were made self-consistent with spin–orbit coupling, with no atom moved.", "The crystal has an inversion, which with time reversal keeps every level twofold, so no band's spins are split.", "The remaining notes are on the crystal's structure and ground state.", "The gap in r²SCAN is typically 20 to 30% too narrow, by our tests."], "caution": "The crystal's structure or ground state is in some doubt; see the notes after the results.", "structure": {"cell": {"a": 5.233, "b": 12.689, "c": 5.005}, "sites": [["Ca", "4c", 0, 0.1697, 0.25], ["Te", "4c", 0, 0.4278, 0.25], ["O", "8d", 0.2021, 0.4559, 0.572], ["O", "8d", 0.2198, 0.327, 0.1159]], "relaxed_in": "r²SCAN", "starting_structure": "a calculated one from the Materials Project"}, "values": {"r²SCAN_gap_without_the_coupling_eV": 3.22, "r²SCAN_gap_with_the_coupling_eV": 3.22, "valence_top_at": "Γ", "conduction_bottom_at": "Γ", "valence_spin_splitting_meV": 0, "valence_spin_splitting_coefficient_α_eV_Å": 0, "conduction_spin_splitting_meV": 0, "conduction_spin_splitting_coefficient_α_eV_Å": 0}, "ground_state": {"method": "r²SCAN", "program": "dft", "energy_above_hull_meV_per_atom": 0, "magnetic_order": "none"}, "notes_on_the_results": {"notes": ["Without the coupling, neither edge is a threefold level that lies clear of the other bands, so no split-off energy is given.", "The remaining notes are on the crystal's structure and ground state.", "Learned potentials relaxed some other structures of this formula and put them higher, and DFT didn't calculate them, so one may still be lower."]}, "run_times": {"this_property": ["r²SCAN+SOC single point with band energies (24 atoms, 32 k-points, with a search for the band edges over many further k-points): 22 s on 16 vCPUs (AMD EPYC)."]}}